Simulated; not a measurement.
{"material": "amorphous SiO₂/largely crystalline HfO₂ with an oxide layer of 75% Sr and 25% Ho", "family": "dipole layers between amorphous silica and largely crystalline hafnia", "design": {"dopant": "Sr", "codopant": "Ho", "share": 25}, "added_cations_1e14_per_cm2": {"Ho": 1.81, "Sr": 5.44}, "method": "Learned potentials made this structure. NEP89 quenched the two films, and PET-MAD relaxed them, and then, with every mass set to 25 u, melted the middle of the stack at 5000 K, held it at 3200 K for 4.5 ps, cooled it to 1400 K in 9 ps and then to 100 K, and relaxed it. r²SCAN in our DFT code at 500 eV (PAW, Γ point, dipole correction) then relaxed it for up to 12 steps, towards 0.12 eV/Å. Atoms tagged 0 stayed where the potentials put them, and those tagged 2 moved as one body. The undoped stacks' and crystalline oxides' values were calculated beforehand in our DFT code, with the same PAW files. A threshold shift is the vacuum step of a blank, which is the same stack with a layer of HfO₂, less this stack's. The learned potential is poor for open 4f shells, so it melted Y in place of Ho, and only the DFT relaxation tells the two apart. There Ho is trivalent, with its 4f electrons held in the core, so their levels are left out of the gap.", "check_against_measurements": "This method missed its check: for six elements, differences between mean shifts were 0.32 V off, where 0.25 was allowed and predicting no change gives 0.44. That supports a large change's direction, and not its size. The other quantities are unchecked. No measured shift was compared for Ho. Measured with Sr alone, in other stacks: the most negative of five caps of unknown dose (Kirsch et al., Applied Physics Letters, 2008), whose shifts were 0.25 to 0.6 V in size (Sivasubramani et al., VLSI Symposium 2007).", "limits": "There is no silicon channel, gate metal or fixed charge, and the layer was put at the interface by hand. The potentials have no explicit long-range electrostatics. PET-MAD's energies favour large dipoles more than r²SCAN's do, so it probably exaggerates differences between layers. The slab's free faces can set its gap. The melt's height is fixed by an assumed volume for each oxide, which the added thickness mostly repeats.", "note": "This is one small glass. Its step scatters from glass to glass by 0.6 to 1.2 V, depending on the layer, so only the mean of many is a prediction. A state's shares are as our DFT code divides it among the atoms, and another division would give other shares.", "caution": "Some of these results are doubtful; see the notes after them.", "zero_of_the_shifts": "The blank only adds HfO₂ to HfO₂, which should shift nothing, yet its vacuum step lies 0.26 ± 0.05 V from that of the stack with no layer, for an unknown cause. So the zero of these shifts is unsure by about that much, and those from the blank were mostly more negative than the measured ones.", "threshold_shift_of_all_cells_V": {"mean": -0.954, "standard_error": 0.081, "cells": 128, "mean_from_the_stack_with_no_layer": -0.689}, "r2SCAN": {"vacuum_step_hafnia_less_silica_eV": -1.125, "slab_gap_eV": 4.054, "highest_filled_state_shares": {"Si": 0.0, "O": 0.94, "Hf": 0.0, "Ho": 0.02, "Sr": 0.03}, "lowest_empty_state_shares": {"Si": 0.0, "O": 0.39, "Hf": 0.61, "Ho": 0.0, "Sr": 0.0}, "threshold_shift_V": -0.85, "largest_force_left_eV_per_angstrom": 0.047, "dopants": {"Ho": {"effective_coordination_number": 4.48, "oxygen_bond_angstrom": 2.187, "share_of_its_oxygens_on_Si": 0.2, "share_of_its_oxygens_on_Hf": 0.7}, "Sr": {"effective_coordination_number": 5.14, "oxygen_bond_angstrom": 2.507, "share_of_its_oxygens_on_Si": 0.43, "share_of_its_oxygens_on_Hf": 0.52}}, "Si_O_Si_bridges": 45, "oxygens_on_one_Si": 6, "O_O_bonds": 0}, "structure_from_the_learned_potentials": {"cell_angstrom": [10.5, 10.5, 29.0], "elements": "Si Si O O O Si O Si Si O O Si O O Si O O O O O O Si O O Si Si Si Si O O O Si O O O O Si O Si O O O O O Si O O O Si O O Si O Si O O Si O O O Si O Si O O O O O Si O Si O O O O Hf O Hf O Hf O O Hf O Hf Hf O O Hf O O O Hf O Hf O Hf O O O Hf O Hf O Hf Hf O Hf O O O O O O O O O O O O Hf O O O O Hf Hf O O Hf O O O Hf Hf Hf O Hf O O Hf O O O Ho Sr Sr O O O Sr Ho O Sr O O Sr O O O Sr", "tags": "01101100010001111011011010111101100111011111110010010011101000001100010021211111222212222112121221111122111221211121212122121212122221222111221111111111111111111", "positions_angstrom": [[5.265, 9.789, 6.172], [7.462, 5.826, 9.193], [1.17, 7.882, 12.857], [4.364, 3.748, 6.577], [8.483, 5.3, 10.324], [10.345, 6.92, 12.474], [2.082, 4.79, 7.227], [4.171, 7.804, 8.185], [0.012, 1.104, 6.899], [2.695, 9.744, 12.147], [4.382, 6.175, 7.904], [0.307, 8.926, 5.907], [2.952, 1.602, 7.382], [0.927, 2.926, 13.428], [9.356, 9.158, 10.963], [9.067, 3.641, 13.848], [9.192, 1.601, 12.266], [5.263, 8.869, 7.549], [10.24, 3.608, 11.236], [0.255, 9.891, 11.326], [6.665, 4.502, 8.697], [5.575, 10.142, 12.558], [1.802, 2.927, 9.12], [0.81, 10.486, 6.01], [2.498, 2.814, 12.911], [8.231, 9.89, 6.144], [1.15, 9.538, 12.633], [5.294, 7.488, 10.847], [3.101, 4.24, 12.37], [0.769, 10.194, 14.019], [0.596, 0.721, 8.397], [7.858, 1.141, 11.485], [9.98, 6.21, 13.845], [3.448, 6.298, 5.536], [4.139, 8.991, 5.246], [5.804, 8.676, 11.818], [3.203, 0.476, 11.221], [7.211, 2.252, 10.457], [2.056, 1.378, 8.715], [4.901, 9.899, 13.964], [9.443, 8.233, 9.669], [6.919, 0.578, 12.72], [6.495, 6.894, 9.943], [4.781, 0.544, 11.443], [10.038, 4.875, 10.286], [2.428, 1.803, 11.67], [1.498, 8.148, 5.116], [10.365, 4.466, 8.704], [9.924, 2.986, 12.696], [6.758, 9.815, 5.485], [2.825, 8.132, 7.327], [6.126, 3.241, 9.67], [8.307, 6.558, 7.996], [2.994, 7.885, 5.719], [4.166, 8.014, 9.787], [2.85, 0.356, 9.662], [4.659, 4.741, 12.2], [8.932, 0.849, 6.536], [9.166, 8.051, 12.156], [9.318, 9.075, 5.218], [3.603, 5.219, 6.797], [0.397, 2.699, 6.788], [4.455, 2.186, 7.183], [5.073, 0.924, 6.346], [5.296, 3.931, 10.911], [0.271, 6.094, 11.119], [5.297, 2.321, 8.582], [10.45, 8.149, 7.326], [1.056, 3.74, 7.897], [4.618, 6.353, 11.808], [9.045, 8.014, 8.155], [8.076, 9.159, 7.577], [2.104, 5.732, 23.824], [2.168, 2.944, 16.518], [9.1, 5.732, 23.821], [9.152, 8.667, 18.362], [3.991, 7.524, 18.086], [3.877, 6.104, 19.649], [2.087, 9.838, 20.211], [7.523, 0.706, 19.887], [9.093, 2.922, 23.88], [2.098, 0.481, 23.83], [0.351, 1.773, 23.458], [0.355, 0.52, 21.875], [9.046, 3.247, 18.482], [9.106, 9.611, 22.361], [9.104, 0.483, 23.832], [0.35, 3.246, 22.072], [3.852, 7.022, 23.456], [0.359, 2.143, 18.272], [5.634, 7.19, 19.953], [5.601, 8.172, 23.884], [7.374, 6.081, 19.655], [5.597, 0.481, 23.817], [2.151, 8.624, 18.181], [7.359, 0.514, 21.874], [2.102, 4.359, 22.353], [3.805, 4.764, 18.052], [2.089, 4.648, 20.15], [2.3, 8.949, 16.198], [5.585, 3.591, 18.286], [5.603, 10.136, 20.105], [9.097, 4.357, 22.355], [7.338, 5.768, 21.874], [0.34, 6.003, 19.612], [3.684, 0.672, 19.826], [0.257, 4.616, 18.106], [5.595, 4.362, 22.357], [2.104, 2.924, 23.881], [9.153, 7.149, 19.842], [2.102, 8.174, 23.882], [0.27, 7.421, 17.842], [2.056, 1.898, 20.045], [6.977, 2.271, 18.849], [7.356, 8.492, 22.072], [9.166, 1.887, 20.028], [5.597, 5.73, 23.835], [9.162, 9.826, 20.196], [3.84, 0.512, 21.869], [9.054, 4.619, 20.165], [5.602, 9.603, 22.353], [5.594, 2.922, 23.881], [3.697, 10.054, 18.216], [3.853, 8.488, 22.064], [7.429, 4.741, 18.026], [3.847, 1.772, 23.45], [2.104, 3.318, 18.519], [3.849, 3.236, 22.056], [5.598, 4.643, 20.123], [7.351, 7.021, 23.458], [0.355, 8.492, 22.062], [0.356, 5.769, 21.869], [7.344, 3.242, 22.062], [0.392, 0.733, 19.78], [0.354, 7.026, 23.452], [2.103, 9.61, 22.355], [3.856, 5.765, 21.872], [5.611, 8.75, 18.358], [4.091, 2.253, 18.665], [0.435, 9.969, 18.21], [7.347, 1.775, 23.452], [9.107, 8.172, 23.884], [2.068, 7.127, 19.695], [7.349, 7.574, 18.118], [7.473, 0.317, 16.236], [0.448, 4.586, 15.412], [3.839, 0.501, 15.86], [5.351, 4.659, 13.659], [5.732, 9.617, 16.557], [3.376, 2.333, 14.147], [3.553, 7.741, 14.277], [3.752, 4.119, 15.459], [8.693, 2.318, 16.631], [7.316, 4.282, 15.163], [2.489, 5.789, 15.132], [5.569, 3.153, 16.329], [0.358, 0.98, 16.105], [7.548, 10.112, 18.273], [8.23, 10.274, 10.683], [9.075, 9.462, 16.311], [0.242, 8.048, 15.338]]}, "structure_after_r2SCAN": {"cell_angstrom": [10.5, 10.5, 29.0], "elements": "Si Si O O O Si O Si Si O O Si O O Si O O O O O O Si O O Si Si Si Si O O O Si O O O O Si O Si O O O O O Si O O O Si O O Si O Si O O Si O O O Si O Si O O O O O Si O Si O O O O Hf O Hf O Hf O O Hf O Hf Hf O O Hf O O O Hf O Hf O Hf O O O Hf O Hf O Hf Hf O Hf O O O O O O O O O O O O Hf O O O O Hf Hf O O Hf O O O Hf Hf Hf O Hf O O Hf O O O Ho Sr Sr O O O Sr Ho O Sr O O Sr O O O Sr", "tags": "01101100010001111011011010111101100111011111110010010011101000001100010021211111222212222112121221111122111221211121212122121212122221222111221111111111111111111", "positions_angstrom": [[5.265, 9.789, 6.172], [7.476, 5.812, 9.182], [1.16, 7.865, 12.782], [4.364, 3.748, 6.577], [8.474, 5.27, 10.328], [10.321, 6.918, 12.437], [2.082, 4.79, 7.227], [4.171, 7.804, 8.185], [0.012, 1.104, 6.899], [2.74, 9.633, 11.99], [4.382, 6.175, 7.904], [0.307, 8.926, 5.907], [2.952, 1.602, 7.382], [0.988, 2.84, 13.336], [9.354, 9.149, 10.932], [9.134, 3.614, 13.748], [9.227, 1.55, 12.194], [5.263, 8.869, 7.549], [10.28, 3.565, 11.171], [0.27, 9.867, 11.237], [6.665, 4.502, 8.697], [5.616, 10.094, 12.457], [1.809, 2.927, 9.118], [0.81, 10.486, 6.01], [2.553, 2.76, 12.805], [8.231, 9.89, 6.144], [1.202, 9.51, 12.514], [5.307, 7.471, 10.802], [3.098, 4.204, 12.25], [0.874, 10.225, 13.88], [0.596, 0.721, 8.397], [7.876, 1.123, 11.425], [9.956, 6.219, 13.812], [3.448, 6.298, 5.536], [4.139, 8.991, 5.246], [5.895, 8.623, 11.763], [3.263, 0.39, 11.116], [7.245, 2.25, 10.414], [2.056, 1.378, 8.715], [4.869, 9.848, 13.813], [9.44, 8.19, 9.668], [6.936, 0.559, 12.659], [6.495, 6.877, 9.899], [4.845, 0.455, 11.296], [10.033, 4.859, 10.274], [2.499, 1.717, 11.59], [1.498, 8.148, 5.116], [10.365, 4.466, 8.704], [9.982, 2.923, 12.619], [6.758, 9.815, 5.485], [2.825, 8.132, 7.327], [6.145, 3.233, 9.647], [8.307, 6.558, 7.996], [2.994, 7.885, 5.719], [4.167, 8.031, 9.779], [2.871, 0.3, 9.571], [4.647, 4.736, 12.127], [8.932, 0.849, 6.536], [9.155, 8.067, 12.143], [9.318, 9.075, 5.218], [3.603, 5.219, 6.797], [0.397, 2.699, 6.788], [4.455, 2.186, 7.183], [5.073, 0.924, 6.346], [5.322, 3.911, 10.884], [0.255, 6.078, 11.1], [5.297, 2.321, 8.582], [10.45, 8.149, 7.326], [1.056, 3.74, 7.897], [4.592, 6.344, 11.735], [9.045, 8.014, 8.155], [8.076, 9.159, 7.577], [2.217, 5.79, 23.605], [2.275, 2.938, 16.344], [9.212, 5.79, 23.602], [9.249, 8.723, 18.17], [4.112, 7.552, 17.863], [3.995, 6.142, 19.422], [2.2, 9.876, 19.994], [7.632, 0.756, 19.677], [9.205, 2.98, 23.661], [2.211, 0.539, 23.611], [0.463, 1.831, 23.239], [0.467, 0.578, 21.656], [9.156, 3.291, 18.3], [9.219, 9.669, 22.142], [9.217, 0.541, 23.613], [0.462, 3.304, 21.853], [3.964, 7.08, 23.237], [0.468, 2.201, 18.088], [5.744, 7.253, 19.736], [5.714, 8.23, 23.664], [7.478, 6.138, 19.44], [5.71, 0.539, 23.598], [2.257, 8.648, 17.985], [7.472, 0.572, 21.655], [2.215, 4.417, 22.134], [3.92, 4.797, 17.816], [2.202, 4.691, 19.93], [2.399, 8.931, 16.008], [5.703, 3.637, 18.082], [5.718, 10.18, 19.886], [9.21, 4.415, 22.136], [7.45, 5.826, 21.655], [0.439, 6.052, 19.391], [3.801, 0.699, 19.61], [0.35, 4.667, 17.892], [5.707, 4.42, 22.138], [2.217, 2.982, 23.662], [9.252, 7.206, 19.638], [2.214, 8.232, 23.663], [0.366, 7.464, 17.66], [2.175, 1.925, 19.839], [7.08, 2.338, 18.688], [7.469, 8.55, 21.852], [9.277, 1.926, 19.824], [5.71, 5.788, 23.616], [9.273, 9.876, 19.981], [3.952, 0.57, 21.65], [9.161, 4.677, 19.95], [5.715, 9.661, 22.134], [5.707, 2.98, 23.662], [3.807, 10.08, 18.001], [3.965, 8.546, 21.845], [7.53, 4.805, 17.806], [3.959, 1.83, 23.231], [2.231, 3.341, 18.341], [3.961, 3.294, 21.837], [5.703, 4.707, 19.905], [7.464, 7.079, 23.239], [0.467, 8.55, 21.842], [0.469, 5.827, 21.65], [7.457, 3.3, 21.843], [0.502, 0.773, 19.566], [0.467, 7.084, 23.233], [2.216, 9.668, 22.136], [3.968, 5.823, 21.654], [5.716, 8.798, 18.14], [4.218, 2.3, 18.489], [0.552, 10.017, 17.985], [7.46, 1.833, 23.233], [9.219, 8.23, 23.665], [2.185, 7.158, 19.477], [7.46, 7.629, 17.902], [7.588, 0.385, 16.047], [0.539, 4.593, 15.295], [3.916, 0.483, 15.68], [5.351, 4.69, 13.576], [5.865, 9.669, 16.351], [3.482, 2.322, 14.013], [3.585, 7.682, 14.113], [3.844, 4.102, 15.328], [8.789, 2.351, 16.471], [7.409, 4.41, 15.012], [2.563, 5.746, 14.982], [5.7, 3.188, 16.14], [0.447, 1.05, 15.908], [7.664, 10.176, 18.057], [8.232, 10.26, 10.614], [9.164, 9.531, 16.117], [0.298, 8.096, 15.216]]}, "notes_on_the_results": {"known_limit": "Where our DFT code holds a lanthanide's 4f shell in the core, it uses pslibrary's PAW files with an added f projector. That projector was set by agreement with VASP, so a repeat in VASP isn't wholly independent. "}, "run_times": ["melt and quench of 2 cells with the learned potential PET-MAD, 64 runs (161 atoms): 2,515 to 6,656 s each on 4 vCPUs (AMD EPYC, Intel Xeon).", "r²SCAN relaxation in our DFT code, 128 runs (161 atoms): 128 to 1,848 s each on 16 vCPUs (AMD EPYC, Intel Xeon).", "HSE06 single point in our DFT code, 4 runs (161 atoms): 502 to 836 s each on 16 vCPUs (AMD EPYC, Intel Xeon)."]}